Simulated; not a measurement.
{"film": "amorphous Ga–Zn oxide (Ga:Zn = 5:1)", "defect": "two H in an oxygen vacancy", "method": "Plane-wave PAW DFT in VASP 6.6.1, with the potentials In_d, Ga_d_GW, Zn, O and H, at 450 eV, in a periodic amorphous cell of about 72 metal atoms, made self-consistent at the one k-point (¼, ¼, ¼). Each run begins with a rough one in PBEsol, which in a charged cell gives a BRMIX warning, as it starts from neutral atoms. Every run is a single point at a structure that r²SCAN relaxed in our DFT code, in a cell that a learned potential had quenched. A defect's structure is a minimum from a search about one site. It needn't be the lowest there, nor its charge the stable one. The cell has one defect for about 100 O, and a uniform background cancels any charge. Its O are matched to the perfect film's by the least movement, which also names any vacant site, and a distance from the defect is from the nearest of that site and its H. r²SCAN and LAK are meta-GGAs, and HSE06 is a screened hybrid. A quadrupole coupling, as NMR sees it, is C_Q = eQV_zz/h, where V_zz is the largest principal value in size of the electric field gradient at the nucleus, with the atoms at rest and no spin. η is that tensor's asymmetry, from 0 to 1, and near 1 the sign of C_Q means little. Q is 2.85783 for ²H, −25.58 for ¹⁷O, 772 for ¹¹⁵In, 107 for ⁷¹Ga and 122 for ⁶⁷Zn, in mb (Pyykkö, Mol. Phys. 116, 1328, 2018), the last good to 8%. The cores are frozen, so their polarisation is left out. The atoms described are any H, any hydroxyl's O, the nearest metal to any H on metal and, where electrons are trapped, the nearby metal or pair of metals whose spheres gain most s electrons in r²SCAN. Beside an H, those must also match the metals that hold the electrons in our DFT code. If that leaves no O or no metal, the most changed one is added, which is that within 4 Å whose 1s level the defect moves most, up or down. In, Ga and Zn count as bonded to O within 2.65, 2.35 and 2.5 Å, and to H within 2.45, 2.2 and 2.25, and H to O within 1.3.", "film's_making": "The film is modelled by 8 cubic, periodic and stoichiometric cells of 174 atoms, with no surface and no hydrogen of their own. A learned potential cooled each from a melt, at 10 K/ps from 1,900 to 700 K, at no pressure. r²SCAN relaxed the cells to zero pressure, though a cube keeps a shear stress of about 1 GPa, and aged them: it put a vacancy (neutral, and +2) or a proton at each O, or a hydride beside each metal atom, relaxed, undid that and relaxed again, and kept any form that was over 0.04 eV lower with no O–O or metal–metal bond. A wider search can still find lower ones. A sputtered or ALD film isn't made so, and its structure may differ.", "known_errors": "Against PySCF's r²SCAN with all electrons in 11 small molecules, the gradients at In, Ga and Zn were on average 10 to 12% too small with the usual potentials, and 2 to 4% with semicore ones, which free the next s and p shells. With either they were about 4% too small at O, and 3% too large at H. In four cells of amorphous InGaZnO₄, semicore potentials raised In's by 10%, Ga's by 9% and Zn's by 4%. No value here is corrected for that. In five defects' cells with the usual potentials, a cutoff of 600 eV or four k-points moved an element's in r²SCAN by under 1% on average. No larger cell was tried, and no second code has repeated a film.", "lab_check": "Against seven measured couplings of Zn, Ga and O in crystalline oxides and hydroxides, r²SCAN's median miss was 20%, which misses our bar of 15%, LAK's 20% and HSE06's 18%. r²SCAN's were 20 to 26% too small at three Ga, 43% at the one Zn, and up to 17% too large at three O. With semicore potentials, which we tried afterwards, its median miss was 18%. We found none at In or H, or in a film.", "series": "Quadrupole couplings: pairs of H in oxygen vacancies in amorphous Ga–Zn oxide (Ga:Zn = 5:1)", "cell": {"name": "cell 3, site 162", "atoms_with_no_defect": "Ga60 Zn12 O102", "side_Å": 12.83, "film's_density_g/cm³": 5.2}, "charge": "+2", "hydrogen_is": "one H on metal and a hydroxyl", "metals_about_the_vacant_site_in_the_perfect_film": "Ga3", "atoms_within_4_Å_of_the_defect_or_described_below,_by_their_numbers_in_this_cell,_xyz_in_Å": "the vacant site: 0.47 0.29 0.11; H 173: 0.00 0.00 0.00; H 174: -2.78 -1.66 -0.23; O 148: -2.49 -0.77 0.08; Ga 57: -1.26 0.16 -1.09; O 120: -2.91 -3.22 -0.91; Ga 23: 0.49 -1.34 1.08; Ga 16: 1.68 1.59 1.12; O 165: 1.67 -0.01 2.03; O 96: 1.64 -1.76 -0.37; Ga 52: -2.59 -0.55 1.99; O 126: -1.83 1.81 -0.44; O 161: 1.84 2.42 -0.55; Ga 44: -1.34 -4.05 -0.35; Zn 69: -1.96 -2.53 -2.77; O 122: -0.86 -1.40 2.38; O 75: 0.22 2.68 1.74; O 77: -0.28 1.55 -2.46; Ga 25: -4.62 -3.88 -0.73; O 89: -3.56 -2.04 2.57; O 91: -1.37 -0.68 -2.69; Zn 66: 2.96 -0.71 -1.29; Ga 2: -1.54 2.34 1.27; Ga 0: 1.51 2.05 -2.31; O 113: -1.70 1.04 2.57; O 159: -0.02 -3.30 0.81; O 128: -4.42 -0.03 -2.73; O 149: -5.95 -2.70 -1.15; O 132: -0.44 -3.65 -1.88; O 104: 4.00 -0.03 0.23; O 102: 2.66 0.63 -2.68; O 137: -5.00 -4.12 1.15; Ga 49: -5.26 -2.65 2.19; O 73: -4.07 0.77 2.18; Ga 50: 1.29 -3.31 -1.34; O 162: 2.99 2.74 1.65; Zn 65: -6.05 -1.06 -2.17; Ga 56: -1.70 2.95 -1.94; O 107: -3.48 -2.31 -4.08", "nuclei": [{"nucleus": "²H of atom 173", "is": "an H on metal", "neighbours_(and_how_many_O_each_metal_has)": "Ga at 1.68 Å (4 O), Ga at 1.79 Å (4 O); nearest O at 2.43 and 2.60 Å", "C_Q_MHz": {"r²SCAN": 0.07, "LAK": 0.073, "HSE06": 0.073}, "η": {"r²SCAN": 0.35, "LAK": 0.35, "HSE06": 0.36}}, {"nucleus": "²H of atom 174", "is": "a hydroxyl's H", "neighbours_(and_how_many_O_each_metal_has)": "nearest O at 0.988 and 1.72 Å; its O has Ga at 1.92 Å (5 O), Ga at 1.94 Å (4 O)", "C_Q_MHz": {"r²SCAN": 0.22, "LAK": 0.219, "HSE06": 0.22}, "η": {"r²SCAN": 0.11, "LAK": 0.11, "HSE06": 0.11}}, {"nucleus": "¹⁷O of atom 148", "is": "a hydroxyl's O", "neighbours_(and_how_many_O_each_metal_has)": "Ga at 1.92 Å (5 O), Ga at 1.94 Å (4 O); H at 0.988 Å", "from_the_defect_Å": 0.99, "in_the_perfect_film": "Ga at 1.90 Å (5 O), Ga at 1.93 Å (5 O), Ga at 1.96 Å (5 O)", "moved_from_there_Å": 0.73, "in_the_perfect_film_in_r²SCAN": {"C_Q_MHz": -4.73, "η": 0.8}, "C_Q_MHz": {"r²SCAN": 6.96, "LAK": 6.7, "HSE06": 7.12}, "η": {"r²SCAN": 0.5, "LAK": 0.59, "HSE06": 0.48}}, {"nucleus": "⁷¹Ga of atom 57", "is": "the nearest metal to an H on metal", "neighbours": "O at 1.81, 1.86, 1.94 and 2.18 Å; H at 1.68 Å; nearest metal Ga at 2.95 Å", "from_the_defect_Å": 1.68, "in_the_perfect_film": "O at 1.86, 1.87, 1.90, 1.93 and 2.04 Å; nearest metal Ga at 2.71 Å", "moved_from_there_Å": 0.26, "in_the_perfect_film_in_r²SCAN": {"C_Q_MHz": 18.5, "η": 0.75}, "C_Q_MHz": {"r²SCAN": -26.1, "LAK": -26.3, "HSE06": -27.3}, "η": {"r²SCAN": 0.22, "LAK": 0.21, "HSE06": 0.23}}], "other_atoms_within_4_Å": {"columns": "the atom (and its neighbours), its distance from the defect in Å, C_Q in MHz in the perfect film in r²SCAN, the same here in r²SCAN, LAK and HSE06, and η here in r²SCAN", "rows": ["O 120 (Ga2Zn) 1.72 6.58 4.31 4.08 4.45 0.87", "Ga 23 (4 O and 1 H, was 5 O) 1.79 24.6 -32.3 -32.7 -33.9 0.95", "Ga 16 (4 O, was 5 O) 2.04 22.5 -21.6 -21.7 -22.8 0.54", "O 165 (Ga3, was Ga2Zn) 2.29 4.74 7.24 6.94 7.41 0.16", "O 96 (Ga2Zn) 2.41 4.51 5.28 4.87 5.51 0.64", "Ga 52 (5 O) 2.48 15.8 14.9 15.1 15.3 0.62", "O 126 (Ga3) 2.61 4.01 4.92 4.57 5.12 0.50", "O 161 (Ga3) 2.61 4.63 5.98 5.64 6.16 0.49", "Ga 44 (4 O) 2.79 15.4 14.2 14.1 14.7 0.68", "Zn 69 (5 O) 2.81 18.6 -8.3 -8.6 -8.3 0.87", "O 122 (Ga2Zn) 2.89 -3.24 6.33 6.06 6.47 0.54", "O 75 (Ga3Zn) 2.90 4.25 4.80 4.56 4.94 0.07", "O 77 (Ga4) 2.93 2.69 3.10 2.99 3.17 0.73", "Ga 25 (4 O) 2.93 24.0 22.6 23.0 23.4 0.26", "O 89 (Ga2Zn) 2.94 6.05 5.89 5.44 6.11 0.42", "O 91 (Ga2Zn) 3.00 4.37 4.77 4.42 5.00 0.62", "Zn 66 (4 O) 3.03 -16.7 -11.4 -11.6 -11.9 0.80", "Ga 2 (4 O) 3.08 14.6 17.1 17.1 17.8 0.37", "Ga 0 (4 O) 3.17 -11.0 -7.9 -8.0 -8.3 0.78", "O 113 (Ga3Zn) 3.25 3.36 2.88 2.72 2.94 0.22", "O 159 (Ga3) 3.38 -5.04 5.66 5.43 5.76 0.66", "O 128 (Ga2Zn) 3.40 4.03 4.01 3.77 4.15 0.92", "O 149 (Ga2Zn) 3.46 5.65 5.54 5.21 5.72 0.36", "O 132 (Ga2Zn, was Ga3Zn) 3.49 3.94 3.28 3.02 3.50 0.78", "O 104 (Ga2Zn) 3.55 5.03 4.55 4.31 4.71 0.96", "O 102 (Ga2Zn) 3.57 5.69 5.76 5.33 5.97 0.28", "O 137 (Ga3) 3.59 5.62 5.52 5.15 5.73 0.71", "Ga 49 (4 O) 3.60 18.8 14.7 14.6 15.2 0.69", "O 73 (Ga3) 3.65 5.88 5.53 5.16 5.70 0.29", "Ga 50 (4 O) 3.80 19.1 14.4 14.6 14.8 0.54", "O 162 (Ga3) 3.84 3.71 3.43 3.20 3.60 0.70", "Zn 65 (4 O) 3.85 23.9 -22.0 -22.2 -22.9 0.93", "Ga 56 (5 O) 3.92 -15.7 -17.0 -17.2 -17.7 0.65", "O 107 (Ga2Zn2) 3.97 2.00 1.92 1.79 2.01 0.54"]}, "run_times": ["r²SCAN ground state, with core levels and field gradients, in VASP, 2 runs (174 to 175 atoms): 356 to 633 s each on 16 vCPUs (AMD EPYC, Intel Xeon).", "LAK ground state, with core levels and field gradients, in VASP (175 atoms): 670 s on 16 vCPUs (AMD EPYC).", "HSE06 ground state, with core levels and field gradients, in VASP (175 atoms): 3,267 s on 16 vCPUs (AMD EPYC)."]}